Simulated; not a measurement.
{"formula": "Sr2Ni(SeO3)2Cl2", "space_group": "P2_1/c", "property": "band gap and magnetic moments under pressure", "method": {"name": "r²SCAN+U (U = 2.4 eV on Ni), from cells of slightly less and more volume with the shape and atoms relaxed, at 0 K", "program": "dft", "known_error": "In our tests of r²SCAN on nine mostly stiff crystals without moments, the gap's dE/d ln V was on average 1.0 eV from the measured one and its dE/dP 7 meV per GPa, though a soft crystal's error per GPa can be many times that, and those tests say nothing of a magnet's slopes."}, "notes": ["The remaining notes are on the crystal's structure and ground state.", "In our tests on oxides of divalent Mn or Ni, the gap in r²SCAN with a U was mostly too narrow, by up to 1.8 eV.", "r²SCAN+U can choose the wrong magnetic order, or give one to a crystal that really has none."], "values": {"gap_slope_with_pressure_meV_per_GPa": 27.9, "gap_slope_with_log_volume_eV": -1.63, "least_direct_gap_slope_with_log_volume_eV": -1.7, "log_moment_slope_with_log_volume": -0.02, "hydrostatic_bulk_modulus_GPa": 58.5}, "structure": {"cell": {"a": 5.351, "b": 6.466, "c": 13.082, "beta": 111.37}, "sites": [["Sr", "4e", 0.2832, 0.2013, 0.7667], ["Ni", "2a", 0, 0, 0], ["Se", "4e", 0.4212, 0.74, 0.927], ["Cl", "4e", 0.0622, 0.6773, 0.1041], ["O", "4e", 0.1244, 0.6249, 0.3797], ["O", "4e", 0.3835, 0.0778, 0.1056], ["O", "4e", 0.3812, 0.5722, 0.8246]], "relaxed_in": "r²SCAN+U (U = 2.4 eV on Ni)", "starting_structure": "a calculated one from the Materials Project"}, "ground_state": {"method": "r²SCAN+U", "program": "dft", "energy_above_hull_meV_per_atom": 0, "band_gap_eV": 3.87, "magnetic_order": "antiferromagnetic"}, "notes_on_the_results": {"notes": ["With 2% less and more volume (steps of 0.02 in ln V), and the shape and atoms relaxed, in the same magnetic order, the pressure changes by +1.25 and −1.09 GPa, which is a bulk modulus of 58.5 GPa. Each 1% of volume changes a by 0.19%, b by 0.34% and c by 0.44%, and the angles too.", "The r²SCAN+U gap changes by +33 meV when squeezed and by −32 meV when stretched, so dE/d ln V is −1.63 eV and dE/dP is 27.9 meV per GPa.", "The least direct gap changes by +33 meV when squeezed and by −35 meV when stretched, so its dE/d ln V is −1.70 eV and its dE/dP is 29.1 meV per GPa.", "The integral of the spin density's size, which is 0.16 μB per atom, changes by +0.04% when squeezed and by −0.04% when stretched, so d ln m/d ln V is −0.02."]}, "run_times": {"this_property": ["r²SCAN+U relaxation in a fixed cell, 9 runs (52 atoms, 50 k-points, spin-polarised): from 65 s (2 steps) to 2.4 min (6 steps) on 16 vCPUs (AMD EPYC), summing to 14 min.", "r²SCAN+U single point with band energies, 3 runs (52 atoms, 50 k-points, bands at 28 k-points, spin-polarised): 64 to 91 s each on 16 vCPUs (AMD EPYC), summing to 4.0 min.", "Together these used 4.9 vCPU-hours."]}}